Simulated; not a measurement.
{"formula": "CoNSe", "space_group": "C2/m", "property": "orbital make-up of the electronic states", "method": {"name": "r²SCAN+rVV10, with Löwdin's projections of the states", "program": "our DFT code", "known_error": "In our tests on 61 crystals, our DFT code and VASP agreed within 0.05 eV on a centre and 1 point on a share nine times in ten, but another choice of orbitals often changes a share by 10 to 60% of itself, and typically moves a centre by 0.1 eV, or by 0.3 for an early metal's d and 0.7 for a metal's p."}, "notes": ["Our DFT code projects the states on free atoms' orbitals, made orthogonal by Löwdin's method, and our own script averages over energy, so counts and shares are approximate.", "A shell's centre is the mean energy of the middle 80% of its filled states, over all its element's atoms, and its marks are the means around their 10% and 90% points. Its count includes its share of the bonds, so a formally empty shell has one too.", "What a shell has below the lowest energy that is counted, as in the 2s bands of N, O and F, is left out, so its count can be short.", "Energies are from the Fermi level, and states are counted down to −12 eV. A shell may have gaps between its marks, so its centre is a mean and needn't be a level. Weight in a distant band can pull a mark far out, and the centre too.", "Densities of states are of both spins, and are converged to about 5%, except beside narrow peaks and in dips. Those at the Fermi level are averaged over about 0.1 eV, so beside a steep edge they take in its tail.", "The rest of the states lies in shells that aren't named, such as most elements' outer s, or in no orbital, as between the atoms. Most metals' empty p shells aren't projected on, so their neighbours' counts and shares take in part of that weight.", "These states are calculated without spin–orbit coupling, which would split Se 4p.", "The remaining notes are on the crystal's structure and ground state.", "r²SCAN+rVV10 can give a metal moments that are too large, or that the real one lacks, and can choose the wrong order.", "r²SCAN puts the magnetic metals Cr, Fe and Co too low in energy beside many of their compounds, so this crystal's energy above the hull may be too high."], "caution": "The crystal's structure or ground state is in some doubt; see the notes after the results.", "values": {"filled_shells": {"Co 3d": {"electrons_per_atom": 7.7, "centre_eV": -2.55, "lower_mark_eV": -4.7, "upper_mark_eV": -0.6}, "N 2p": {"electrons_per_atom": 3.0, "centre_eV": -7.14, "lower_mark_eV": -8.9, "upper_mark_eV": -5.8}, "Se 4p": {"electrons_per_atom": 4.5, "centre_eV": -3.94, "lower_mark_eV": -5.8, "upper_mark_eV": -1.1}}, "states_at_the_fermi_level_per_eV_per_atom": 0.42, "mean_states_per_eV_per_atom_in_ranges_from_the_fermi_level": {"−1.5 to 0 eV": 0.63, "−0.3 to 0 eV": 0.42, "0 to 0.3 eV": 0.21, "0 to 1.5 eV": 0.55}, "shares_at_the_fermi_level_percent": {"Co 3d": 63, "Se 4p": 34, "the rest": 3}, "states_at_the_fermi_level_per_eV_per_atom_of_its_element": {"Co 3d": 0.8, "N 2p": 0.004, "Se 4p": 0.43}}, "structure": {"cell": {"a": 5.39, "b": 5.195, "c": 8.687, "beta": 104.33}, "sites": [["Co", "4g", 0, 0.257, 0], ["N", "4i", 0.0994, 0, 0.5353], ["Se", "4i", 0.3053, 0, 0.1705]], "relaxed_in": "r²SCAN+rVV10", "starting_structure": "a calculated one from the Alexandria database"}, "ground_state": {"method": "r²SCAN+rVV10", "program": "our DFT code", "energy_above_hull_meV_per_atom": 97, "magnetic_order": "antiferromagnetic"}, "notes_on_the_results": {"notes": ["Within 1.5 eV of the Fermi level the density of states, per eV and atom and averaged over about 0.1 eV, is highest (0.98) at −0.50 eV. It stays above half of that from −1.13 to −0.28 eV. Within 1.5 eV of the Fermi level it is lowest (0.13) at +0.20 eV.", "The remaining notes are on the crystal's structure and ground state.", "A non-collinear magnetic order, of which none was calculated, is likely to be lower.", "In its magnetic order, a distortion shifts atoms by up to 0.01 Å, which is averaged out in the structure that is given."]}, "run_times": {"this_property": ["Our DFT code, r²SCAN+rVV10 single point with density of states (24 atoms, 140 k-points, 728-point k-mesh for the density of states, spin-polarised): 4.7 min on 16 vCPUs (AMD EPYC)."]}}